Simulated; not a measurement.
{"formula": "BiGaCr2S6", "space_group": "P2_1/m", "property": "effective masses", "method": {"name": "r²SCAN without spin–orbit coupling or phonons, as the bare bands' conductivity masses, averaged over each edge's carriers at 300 K", "program": "The DFT code and BoltzTraP2 26.3.1", "known_error": "We have no test on magnets or on bands as narrow as its electrons', whose masses depend strongly on the functional, and whose real carriers often hop as small polarons."}, "notes": ["A carrier's mass is the harmonic mean over directions.", "The distance to the next band is the least at one k-point, among the states within 0.1 eV of the edge.", "Spin–orbit coupling on its heavy atoms can change the masses markedly.", "The moments are held in their order, which a real crystal may have lost at 300 K. Another order, even of nearly the same energy, can halve or double a heavy mass.", "The remaining notes are on the crystal's structure and ground state.", "With spin–orbit coupling a gap in r²SCAN is usually too narrow, so it needn't be nearer the real one than the gap without.", "r²SCAN can choose the wrong magnetic order, or give one to a crystal that really has none."], "caution": "The crystal's structure or ground state is in some doubt; see the notes after the results.", "structure": {"cell": {"a": 10.769, "b": 3.654, "c": 11.616, "beta": 115.67}, "sites": [["Bi", "2e", 0.0894, 0.25, 0.3681], ["Ga", "2e", 0.6587, 0.25, 0.9042], ["Cr", "2e", 0.244, 0.25, 0.764], ["Cr", "2e", 0.4569, 0.25, 0.3583], ["S", "2e", 0.0412, 0.25, 0.8035], ["S", "2e", 0.249, 0.25, 0.1498], ["S", "2e", 0.4499, 0.25, 0.7216], ["S", "2e", 0.6396, 0.25, 0.5684], ["S", "2e", 0.649, 0.25, 0.0928], ["S", "2e", 0.8549, 0.25, 0.3911]], "relaxed_in": "r²SCAN", "starting_structure": "a calculated one from the Open Quantum Materials Database"}, "values": {"electron_mass_mₑ": 3.5, "electron_masses_by_direction_mₑ": {"along b": 1.5, "along a": 6.3, "normal to the ab plane": 25}, "electron_density_of_states_mass_mₑ": 5.0, "effective_density_of_conduction_states_at_300_K_per_cm3": 2.8e+20, "distance_to_the_next_conduction_band_of_its_spin_eV": 0.0, "hole_mass_mₑ": 1.8, "hole_masses_by_direction_mₑ": {"at 10° from a": 1.3, "along b": 1.5, "at 10° from the normal to the ab plane": 4.7}, "hole_density_of_states_mass_mₑ": 1.3, "effective_density_of_valence_states_at_300_K_per_cm3": 3.8e+19, "distance_to_the_next_valence_band_of_its_spin_eV": 0.06}, "ground_state": {"method": "r²SCAN", "program": "dft", "energy_above_hull_meV_per_atom": 4, "magnetic_order": "antiferromagnetic"}, "notes_on_the_results": {"notes": ["The magnetic cell is twice as large as the crystal's primitive cell. That folds the bands, so the next band can be the same one, brought from another wavevector.", "The remaining notes are on the crystal's structure and ground state.", "The ground state's band edges weren't searched for again with spin–orbit coupling, so its gap with that may be too wide.", "Without a U, the gap in r²SCAN of a compound with moments on an open d shell can be several times too narrow."]}, "run_times": {"this_property": ["r²SCAN single point with band energies, 9 runs (40 atoms, 60 k-points, spin-polarised): from 34 s (bands at 1 k-point) to 4.2 min (bands at 160 k-points) on 16 vCPUs (AMD EPYC), summing to 25 min.", "BoltzTraP2, band interpolation and Boltzmann transport (40 atoms, 20 bands, 420 irreducible k-points): 6 s on 4 vCPUs (AMD EPYC).", "Together these used 6.7 vCPU-hours."]}}